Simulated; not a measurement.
{"formula": "Ca2IrZn3", "space_group": "P6_3/mmc", "property": "Mössbauer parameters", "of": {"nucleus": "193Ir"}, "method": {"name": "r²SCAN", "program": "dft", "known_error": "These runs use's own PAW data, which differ from the ground state's."}, "notes": ["Spin–orbit coupling is left out, which can move the gradients at and beside Ir. In our tests it moved some heavy elements' by next to nothing, and Bi's in Bi₂Se₃ by over half."], "structure": {"cell": {"a": 5.362, "c": 8.932}, "sites": [["Ca", "4f", "1/3", "2/3", 0.052], ["Ir", "2a", 0, 0, 0], ["Zn", "6h", 0.8388, 0.6776, 0.25]], "relaxed_in": "r²SCAN", "starting_structure": "a calculated one from the Alexandria database"}, "values": {"sites": {"Ir": {"isomer_shift_mm_per_s": 0.52, "quadrupole_splitting_mm_per_s": -2.6, "Vzz_1e21_V_per_m2": -16.9, "asymmetry": 0, "Vzz_axis": "along c"}}}, "ground_state": {"method": "r²SCAN", "program": "dft", "energy_above_hull_meV_per_atom": 0, "magnetic_order": "none"}, "notes_on_the_results": {"notes": ["The parameters are for atoms at rest. Velocities are for the γ ray of 73 keV. The splitting has the sign of eQVzz, for the ground level's tabulated quadrupole moment Q of +751 mb (Stone, IAEA, INDC(NDS)-0833, 2021).", "At Ir, a coarser mesh of k-points changes the quadrupole splitting by 0.14 mm/s.", "By Löwdin's projections in the DFT code, Ir's d orbitals hold 8.48 electrons, and dxy + dx²−y² − (dxz + dyz)/2 − dz² is +0.03, with z along the axis of Vzz. These counts move charge from anions to cations, so they compare only between sites with like neighbours, and to about 0.03 electron. A positive imbalance makes Vzz more positive, but uneven p orbitals, which aren't counted, often outweigh it.", "The isomer shift is against Ir metal, from the density at the nucleus by a straight line that is fitted to the measured shifts of 7 sites. So few sites make the known error itself unsure, and five of them are complex ions, which we calculated in salts of our own choice."]}, "run_times": {"this_property": ["r²SCAN single point with electric field gradients (12 atoms, 1,008 k-points): 18 s on 4 vCPUs (Intel Xeon).", "r²SCAN single point with electric field gradients on a coarser k-mesh as a check (12 atoms, 486 k-points): 29 s on 4 vCPUs (Intel Xeon).", "r²SCAN single point (12 atoms, 486 k-points): 23 s on 4 vCPUs (AMD EPYC).", "Together these used 4.7 vCPU-minutes."]}}